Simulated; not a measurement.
{"formula": "Ba2CaAu3Bi4", "space_group": "P-4m2", "property": "Mössbauer parameters", "of": {"nucleus": "197Au"}, "method": {"name": "r²SCAN+rVV10", "program": "dft", "known_error": "Those of linear gold(I) were 11 to 38% too small, and those of square-planar gold(III) up to 1.9 mm/s off, most of all where the measured one is near zero."}, "notes": ["Spin–orbit coupling is left out, which can move the gradients at and beside Au and Bi. In our tests it moved some heavy elements' by next to nothing, and Bi's in Bi₂Se₃ by over half."], "values": {"sites": {"Au1": {"isomer_shift_mm_per_s": null, "quadrupole_splitting_mm_per_s": -0.3, "Vzz_1e21_V_per_m2": -2.85, "asymmetry": 0, "Vzz_axis": "along c"}, "Au2": {"isomer_shift_mm_per_s": null, "quadrupole_splitting_mm_per_s": -0.65, "Vzz_1e21_V_per_m2": -6.1, "asymmetry": 0.12, "Vzz_axis": "along c (towards a neighbouring Bi)"}}}, "structure": {"cell": {"a": 4.921, "c": 12.447}, "sites": [["Ba", "2g", 0, 0.5, 0.2637], ["Ca", "1a", 0, 0, 0], ["Au", "1b", 0.5, 0.5, 0], ["Au", "2g", 0, 0.5, 0.6288], ["Bi", "1c", 0.5, 0.5, 0.5], ["Bi", "1d", 0, 0, 0.5], ["Bi", "2g", 0, 0.5, 0.8533]], "relaxed_in": "r²SCAN+rVV10", "starting_structure": "a calculated one from the Alexandria database"}, "ground_state": {"method": "r²SCAN+rVV10", "program": "dft", "energy_above_hull_meV_per_atom": 84, "magnetic_order": "none"}, "notes_on_the_results": {"notes": ["The parameters are for atoms at rest. Velocities are for the γ ray of 77.3 keV. The splitting has the sign of eQVzz, for the ground level's tabulated quadrupole moment Q of +547 mb (Stone, IAEA, INDC(NDS)-0833, 2021). A site's number counts its element's sites in the structure's order.", "At Au1 the isomer shift comes out as +1.23 mm/s.", "At Au2 the isomer shift comes out as +2.27 mm/s.", "By Löwdin's projections in the DFT code, Au1's d orbitals hold 9.76 electrons, and dxy + dx²−y² − (dxz + dyz)/2 − dz² is −0.01, with z along the axis of Vzz; Au2's d orbitals hold 9.70 electrons, and dxy + dx²−y² − (dxz + dyz)/2 − dz² is 0.00, with z along the axis of Vzz. These counts move charge from anions to cations, so they compare only between sites with like neighbours, and to about 0.03 electron. A positive imbalance makes Vzz more positive, but uneven p orbitals, which aren't counted, often outweigh it.", "The isomer shift is against a source in Pt, from the density at the nucleus by a straight line that is fitted to the measured shifts of 12 sites. It misses those by nearly a fifth of their range, so the shift isn't given as a value."]}, "run_times": {"this_property": ["r²SCAN+rVV10 single point with electric field gradients (10 atoms, 1,296 k-points): 2.1 min on 4 vCPUs (Intel Xeon).", "r²SCAN+rVV10 single point with electric field gradients on a coarser k-mesh as a check (10 atoms, 648 k-points): 93 s on 4 vCPUs (Intel Xeon).", "r²SCAN+rVV10 single point (10 atoms, 294 k-points): 55 s on 4 vCPUs (AMD EPYC).", "Together these used 18 vCPU-minutes."]}}